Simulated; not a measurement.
{"formula": "Ba12Sr3In", "space_group": "P4/mmm", "property": "electric field gradients and quadrupole couplings", "method": {"name": "r²SCAN", "program": "dft", "known_error": "These runs use the DFT code's usual PAW data, as the ground state did."}, "notes": ["The gradients are for atoms at rest. Vzz is the tensor's principal value of largest size. A coupling is the size of eQVzz/h, for the isotope's tabulated quadrupole moment Q (Stone, IAEA, INDC(NDS)-0833, 2021). A site's number counts its element's sites in the structure's order.", "Spin–orbit coupling is left out, which can move the gradients at and beside In. In our tests it moved some heavy elements' by next to nothing, and Bi's in Bi₂Se₃ by over half.", "The gradients are those of the magnetic state, whose order, uneven filling of the orbitals or slight distortion can give a site a gradient or an asymmetry that the structure's symmetry forbids. Where it makes a site's atoms differ, the largest is given. An NQR line leaves out the hyperfine field of that order, which would split it."], "caution": "The crystal's structure or ground state is in some doubt; see the notes after the results.", "structure": {"cell": {"a": 5.979, "c": 26.65}, "sites": [["Ba", "1a", 0, 0, 0], ["Ba", "1b", 0, 0, 0.5], ["Ba", "2g", 0, 0, 0.2704], ["Ba", "4i", 0, 0.5, 0.1342], ["Ba", "4i", 0, 0.5, 0.402], ["Sr", "1c", 0.5, 0.5, 0], ["Sr", "2h", 0.5, 0.5, 0.2675], ["In", "1d", 0.5, 0.5, 0.5]], "relaxed_in": "r²SCAN", "starting_structure": "a calculated one from the Alexandria database"}, "values": {"sites": {"Ba1": {"Vzz_1e21_V_per_m2": -3.18, "asymmetry": 0.0, "isotope": "137Ba", "quadrupole_coupling_size_MHz": 18.1, "highest_NQR_line_MHz": 9.07}, "Ba2": {"Vzz_1e21_V_per_m2": 7.29, "asymmetry": 0.0, "isotope": "137Ba", "quadrupole_coupling_size_MHz": 41.6, "highest_NQR_line_MHz": 20.8}, "Ba3": {"Vzz_1e21_V_per_m2": -3.52, "asymmetry": 0.0, "isotope": "137Ba", "quadrupole_coupling_size_MHz": 20.1, "highest_NQR_line_MHz": 10.1}, "Ba4": {"Vzz_1e21_V_per_m2": -5.82, "asymmetry": 0.15, "isotope": "137Ba", "quadrupole_coupling_size_MHz": 33.2, "highest_NQR_line_MHz": 16.7}, "Ba5": {"Vzz_1e21_V_per_m2": 7.33, "asymmetry": 0.23, "isotope": "137Ba", "quadrupole_coupling_size_MHz": 41.8, "highest_NQR_line_MHz": 21.1}, "Sr1": {"Vzz_1e21_V_per_m2": -3.71, "asymmetry": 0.0, "isotope": "87Sr", "quadrupole_coupling_size_MHz": 27.3, "highest_NQR_line_MHz": 4.56}, "Sr2": {"Vzz_1e21_V_per_m2": -3.19, "asymmetry": 0.0, "isotope": "87Sr", "quadrupole_coupling_size_MHz": 23.5, "highest_NQR_line_MHz": 3.92}, "In": {"Vzz_1e21_V_per_m2": 7.57, "asymmetry": 0.0, "Vzz_axis": "along c", "isotope": "115In", "quadrupole_coupling_size_MHz": 141, "highest_NQR_line_MHz": 23.6}}}, "ground_state": {"method": "r²SCAN", "program": "dft", "energy_above_hull_meV_per_atom": null, "magnetic_order": "antiferromagnetic"}, "notes_on_the_results": {"notes": ["At Ba1, Ba2, Ba3, Ba4, Ba5, Sr1 and Sr2, a coarser mesh of k-points may change the gradient by up to a quarter, or by 0.04 × 10²¹ V/m² where it is small.", "The remaining notes are on the crystal's structure and ground state.", "DFT often gives a metal weak moments that the real one lacks, so this one's may not be real.", "We don't give the energy above the hull, which is in doubt."]}, "run_times": {"this_property": ["r²SCAN single point with electric field gradients (32 atoms, 81 k-points, spin-polarised): 3.0 min on 16 vCPUs (Intel Xeon).", "r²SCAN single point with electric field gradients on a coarser k-mesh as a check (32 atoms, 49 k-points, spin-polarised): 6.3 min on 16 vCPUs (Intel Xeon).", "Together these used 2.5 vCPU-hours."]}}